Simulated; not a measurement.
{"formula": "CaP", "space_group": "P-62m", "property": "point defect", "of": {"defect": "As on P's site", "site": ["P", "4h", "1/3", "2/3", 0.2007]}, "method": {"name": "HSE06 supercell at one k-point, with the atoms held where r²SCAN left them after a search in PBEsol, and corrected for its size", "program": "VASP 6.6.1, with our DFT code for the band gap and the permittivities, and pydefect 0.10.1 for the correction"}, "notes": ["An electron that might trap itself beside it wasn't sought. Only the nearest neighbours are listed, so longer bonds may be left out."], "structure": {"cell": {"a": 7.638, "c": 5.724}, "sites": [["Ca", "3f", 0.3083, 0, 0], ["Ca", "3g", 0.6428, 0, 0.5], ["P", "2e", 0, 0, 0.3042], ["P", "4h", "1/3", "2/3", 0.2007]], "relaxed_in": "r²SCAN", "starting_structure": "a calculated one from the Materials Project"}, "values": {"host_band_gap_eV": 1.0, "stable_charges": [0], "transition_levels": []}, "ground_state": {"method": "r²SCAN", "program": "our DFT code", "energy_above_hull_meV_per_atom": 0, "magnetic_order": "none"}, "notes_on_the_results": {"notes": ["Charges from +2 to −2 were calculated, in a supercell of 48 atoms whose images lie 9.5 Å apart. There, at one mean-value k-point, away from Γ, VASP relaxed 16 defect structures with PBEsol, and then, with r²SCAN, the best at each charge that the defect held. A relaxation stops, often at its first step in the second functional, once it is predicted to gain under 4 meV more in the first or 8 meV in the second, and that gain is counted. One that runs out of steps may have up to 50 meV left. The size correction (after Kumagai and Oba) uses a static permittivity of 10.0 to 15.3 by axis. Of two sites it is on the one that is lowest at a charge of 0, by 0.05 eV in PBEsol. Its other charges were started only there, and on another site its levels may differ.", "VASP then ran HSE06 on four of the defect's structures and on the perfect cell, with the atoms held. Those are the states that were stable in r²SCAN or might become so, and the hybrid hasn't tested any other charge. The valence-band top is the perfect cell's highest level, moved by r²SCAN's step from its k-point to the true top, and the gap of 1.0 eV is HSE06's by our DFT code.", "The defect is neutral at every Fermi level, with no level found in the gap. No positive state was found to be stable in the gap (though the crossing (+1/0) lies only 0.25 eV inside the valence band). No negative state was found to be stable in the gap (though the crossing (0/−1) lies only 0.07 eV inside the conduction band).", "Counting from the valence-band top, the study from r²SCAN's energies, in the same gap, has (0/−1) at 0.97 eV.", "At a charge of 0, it has 1 P at 2.36 Å, where P had 1 P at 2.30 Å.", "The remaining notes are on the crystal's structure and ground state.", "At its size, the gap in r²SCAN is typically 20 to 40% too narrow, by our tests, and can be under half the real one."], "on_the_method": {"known_error": "This sort of defect wasn't checked systematically, but donors' levels deeper than 0.1 eV were 0.3 eV from measured ones on average, and anion vacancies' 0.5 eV."}}, "run_times": {"this_property": ["Our DFT code, r²SCAN single point (12 atoms, 36 k-points): 12 s on 4 vCPUs (Intel Xeon).", "Our DFT code, HSE06 single point with band energies (12 atoms, 80 k-points, bands at 2 k-points): 78 s on 16 vCPUs (Intel Xeon).", "Our DFT code, r²SCAN single point with band energies (12 atoms, 80 k-points, bands at 4 k-points): 11 s on 4 vCPUs (Intel Xeon).", "Our DFT code, r²SCAN DFPT Γ-point phonons, permittivity and Born charges with their ground state (12 atoms, 96 k-points, 288-point k-mesh for the density and further k-points of its own for the field's response): 81 s on 16 vCPUs (AMD EPYC).", "pydefect, finite-size charge corrections, 21 runs: 2 to 6 s each on 4 vCPUs (AMD EPYC), summing to 73 s.", "Its runs, timed or not, include those on the perfect crystal, and the semilocal search for the defect's structures."]}}